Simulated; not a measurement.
{"formula": "FePSe", "space_group": "P2_1/c", "property": "Seebeck coefficient against doping and temperature", "of": {"carriers": "holes"}, "method": {"name": "Boltzmann equation at a constant relaxation time, on r²SCAN's bands with spin–orbit coupling", "program": "The DFT code and BoltzTraP2 26.3.1", "known_error": "In our only tests with gaps over 1 eV in r²SCAN, on three oxides and TiCoSb, whose gaps reach 2.2 eV, it fell short of all 14 measured coefficients, typically by a third."}, "notes": ["BoltzTraP2 interpolated the bands from 368 k-points that symmetry leaves distinct, and misses further points near the edges by about 2 meV.", "Each mass is that of one parabolic band with as many holes and the same conductivity or Seebeck coefficient. Those are of the holes alone, and count the undoped crystal's own among them.", "The values without an axis are for grains of all orientations side by side. In so low a symmetry the axes are the conductivity's principal ones, which are found anew at each doping and temperature.", "While one sign of carrier conducts, the coefficient depends on how the relaxation time changes with energy, and not on its length. The second set of values has scattering in proportion to the density of states, which in doped crystals missed measurements by more, nearly always falling short, and sometimes had the wrong sign.", "Doping only moves the Fermi level in the static crystal's bands, which is crude at 10²¹ per cm³. Phonon drag and polarons are left out, and whether the crystal can be so doped or so heated isn't calculated.", "The remaining notes are on the crystal's structure and ground state.", "A crystal with this formula and space group has been made, but this one began from another, predicted structure, and needn't have the same arrangement of atoms.", "The gap in r²SCAN is typically 20 to 30% too narrow, by our tests."], "caution": "Some of these results are doubtful; see the notes after them.", "structure": {"cell": {"a": 5.763, "b": 5.688, "c": 5.766, "beta": 112.62}, "sites": [["Fe", "4e", 0.2159, 0.0103, 0.2088], ["P", "4e", 0.1481, 0.1393, 0.8312], ["Se", "4e", 0.3437, 0.6224, 0.1395]], "relaxed_in": "r²SCAN", "starting_structure": "a calculated one from the Open Quantum Materials Database"}, "values": {"net_doping_per_cm3": [1e+18, 1e+19, 1e+20, 1e+21], "seebeck_coefficient_microvolt_per_K": {"300 K": [788, 589, 392, 200], "600 K": [843, 646, 447, 249], "900 K": [-68, 584, 473, 275]}, "seebeck_coefficient_with_scattering_by_density_of_states_microvolt_per_K": {"300 K": [724, 526, 330, 148], "600 K": [816, 620, 422, 228], "900 K": [-228, 538, 465, 270]}, "seebeck_coefficient_by_axis_microvolt_per_K": {"best conducting": {"300 K": [785, 587, 389, 198], "600 K": [841, 644, 445, 247], "900 K": [-218, 619, 470, 272]}, "second": {"300 K": [787, 589, 391, 199], "600 K": [841, 644, 446, 247], "900 K": [177, 582, 471, 272]}, "third": {"300 K": [798, 600, 402, 210], "600 K": [852, 658, 459, 261], "900 K": [-220, 478, 488, 293]}}, "conductivity_over_relaxation_time_1e18_per_ohm_m_s": {"300 K": [0.0071, 0.071, 0.7, 6.5], "600 K": [0.0047, 0.047, 0.47, 4.4], "900 K": [0.017, 0.038, 0.35, 3.4]}, "conductivity_over_relaxation_time_by_axis_1e18_per_ohm_m_s": {"best conducting": {"300 K": [0.011, 0.11, 1.1, 9.9], "600 K": [0.0071, 0.071, 0.7, 6.7], "900 K": [0.02, 0.056, 0.52, 5.0]}, "second": {"300 K": [0.0078, 0.078, 0.78, 7.2], "600 K": [0.0051, 0.051, 0.51, 4.9], "900 K": [0.019, 0.041, 0.38, 3.7]}, "third": {"300 K": [0.0025, 0.025, 0.25, 2.4], "600 K": [0.0018, 0.018, 0.18, 1.8], "900 K": [0.012, 0.017, 0.15, 1.4]}}, "undoped_seebeck_coefficient_microvolt_per_K": {"600 K": -301, "900 K": -271}, "undoped_seebeck_coefficient_with_scattering_by_density_of_states_microvolt_per_K": {"600 K": -500, "900 K": -404}, "undoped_seebeck_coefficient_by_axis_microvolt_per_K": {"best conducting": {"600 K": -506, "900 K": -438}, "second": {"600 K": 37, "900 K": -30}, "third": {"600 K": -479, "900 K": -332}}, "undoped_conductivity_over_relaxation_time_1e18_per_ohm_m_s": {"600 K": 0.00025, "900 K": 0.018}, "undoped_conductivity_over_relaxation_time_by_axis_1e18_per_ohm_m_s": {"best conducting": {"600 K": 0.00029, "900 K": 0.022}, "second": {"600 K": 0.00027, "900 K": 0.019}, "third": {"600 K": 0.00018, "900 K": 0.013}}, "undoped_carriers_of_each_sign_per_cm3": {"600 K": 2e+16, "900 K": 1.7e+18}, "fermi_level_below_the_valence_band_top_eV": {"300 K": [-0.18, -0.12, -0.06, 0.01], "600 K": [-0.41, -0.29, -0.17, -0.05], "900 K": [-0.6, -0.48, -0.3, -0.12]}, "conductivity_mass_in_electron_masses": {"300 K": [4.0, 4.0, 4.0, 4.4], "600 K": [6.0, 6.0, 6.0, 6.3], "900 K": [8.0, 8.0, 8.0, 8.4]}, "seebeck_mass_in_electron_masses": {"300 K": [9.8, 9.8, 9.7, 9.6], "600 K": [7.5, 7.6, 7.5, 7.2], "900 K": [6.2, 6.2, 6.2, 6.0]}, "highest_power_factor_over_relaxation_time_1e10_W_per_m_K2_s": {"300 K": 26, "600 K": 27, "900 K": 25}, "doping_at_that_power_factor_per_cm3": {"300 K": 1e+21, "600 K": 1e+21, "900 K": 1e+21}, "seebeck_coefficient_at_that_power_factor_microvolt_per_K": {"300 K": 200, "600 K": 249, "900 K": 275}, "gap_of_these_bands_eV": 1.2}, "ground_state": {"method": "r²SCAN", "program": "dft", "energy_above_hull_meV_per_atom": 3, "magnetic_order": "none"}, "notes_on_the_results": {"notes": ["The undoped crystal's own electrons and holes change the coefficient by 10 μV/K or more up to 10¹⁹ per cm³ at 900 K, and the second set's often at heavier doping and lower temperature too. Those values, of which some even have their sign reversed, hang on the gap, and on giving electrons and holes the same relaxation time. r²SCAN usually makes a gap too narrow.", "The bands have a gap of 1.20 eV, against a gap of 1.20 eV without spin–orbit coupling.", "Within 0.3 eV of their top, the valence bands have maxima at the zone-boundary point k = (0, 0.5, 0.5) (one valley, shared by 2 bands), at the zone-boundary point k = (0.5, 0, 0) (one valley, 0.03 eV lower), at the zone-boundary point k = (0, 0, 0.5) (one valley, shared by 2 bands, 0.05 eV lower), at the zone-boundary point k = (0.5, 0, 0) (one valley, 0.07 eV lower) and further off at other points. Here k is in the reciprocal axes of the conventional cell. Valleys with a barrier of under 15 meV between them count as one.", "The undoped values hang on the gap, and the coefficient above all on the assumption that electrons and holes have the same relaxation time. At 600 K they hold only for a perfect crystal, since a real one's defects can outnumber so few carriers. At 600 K the coefficient can be tens of μV/K off, since the sums count no state over 18 kT from the Fermi level. At 300 K the gap is too wide for the sums to give them.", "The highest power factor is sought among the dopings of 10¹⁷ to 10²¹ per cm³ that give the coefficient the carriers' own sign, and leave the Fermi level within 0.5 eV of the gap. At 300, 600 and 900 K it is still rising at one of those limits."]}, "run_times": {"this_property": ["r²SCAN+SOC single point with band energies, 4 runs (12 atoms, 48 k-points): from 24 s (bands at 32 k-points) to 65 s (bands at 150 k-points) on 16 vCPUs (Intel Xeon), summing to 2.8 min.", "BoltzTraP2, band interpolation and Boltzmann transport (12 atoms, 18 bands, 368 irreducible k-points): 12 s on 4 vCPUs (AMD EPYC).", "BoltzTraP2, band interpolation and search for valleys (12 atoms, 18 bands, 368 irreducible k-points): 7 s on 4 vCPUs (AMD EPYC).", "Together these used 47 vCPU-minutes."]}}